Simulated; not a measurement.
{"formula": "Ba2CaWN4", "space_group": "Fddd", "property": "lattice thermal conductivity", "of": {"temperature_K": 600}, "method": {"name": "the phonons' Boltzmann equation with three-phonon, four-phonon and isotope scattering, and wave-like tunnelling between branches, on forces from r²SCAN", "program": "The DFT code, phono3py 4.13 and FourPhonon 1.3, with our own scripts for the force constants", "known_error": "In our tests near 300 K, some in PBEsol, crystals that were too anharmonic for this method or had imaginary modes came out at 0.3 to 4 times the measured value."}, "notes": ["An element's sites are numbered in the order in which the structure lists them.", "Wavevectors q are in the reciprocal axes of the conventional cell.", "The values leave out spin–orbit coupling.", "The remaining notes are on the crystal's structure and ground state.", "A real form can lie above another if it is made at high pressure or temperature. DFT can also misrank two forms, as r²SCAN puts rutile above anatase, and hcp Co above bcc.", "The gap in r²SCAN is typically 20 to 30% too narrow, by our tests."], "caution": "Some of these results are doubtful; see the notes after them.", "values": {"conductivity_W_per_m_K": null}, "structure": {"origin_choice": 2, "cell": {"a": 10.842, "b": 11.998, "c": 17.967}, "sites": [["Ba", "16e", 0.3049, 0.125, 0.125], ["Ba", "16g", 0.125, 0.125, 0.5133], ["Ca", "16g", 0.125, 0.125, 0.2859], ["W", "16f", 0.125, 0.3825, 0.125], ["N", "32h", 0.0147, 0.0261, 0.3828], ["N", "32h", 0.1163, 0.2919, 0.2093]], "relaxed_in": "r²SCAN", "starting_structure": "a measured one from the Crystallography Open Database"}, "ground_state": {"method": "r²SCAN", "program": "dft", "energy_above_hull_meV_per_atom": 12, "magnetic_order": "none"}, "notes_on_the_results": {"notes": ["The conductivity isn't settled, since the calculation gives its phonons a mean width of 19.0% of their frequencies, counting none as over 100%, which is too wide for the method, whose limit is 8%. That width may be the method's error, since the crystal has stiff bonds, with phonons up to 909 cm⁻¹, and where such bonds swing, as in a molecular ion, this method can overstate four-phonon scattering. Without four-phonon scattering, whose calculated rates are unsure once they are so high, the mean width would be 7.9%. The fitted force constants give no imaginary phonon.", "The solution itself came to 0.66 W/(m K), as a mean over directions. That and the figures below may be far off, and count as no values. In our tests, crystals that were too anharmonic mostly came out at 0.4 to 0.9 times their measured conductivities, but CuI at 4 times. The force constants were fitted to the forces in 46 randomly displaced supercells, with Born charges found by perturbation theory with r²SCAN.", "By direction, the solution came to 0.71 W/(m K) along a, 0.64 along b and 0.62 along c.", "The heat capacity is 2.13 MJ/(m³ K). In displacements as large as classical thermal motion's, the cubic forces are 20% of the harmonic ones. The strongest bonds set that figure, which says little of a loosely held atom. Over all the modes, most of which carry little heat, the phonons' widths are on average 19.0% of their frequencies, and would be 7.9% without four-phonon scattering. Four-phonon collisions make 43% of the scattering of those that carry the heat.", "Half of the heat is carried by phonons below 65 cm⁻¹, and nine tenths below 405, in a spectrum that reaches 909 and whose widest gap runs from 445 to 699. Half is carried by free paths of over 0.45 nm, in modes that hold 2.9% of the heat capacity. Half is carried by phonons that are faster than 1.6 km/s, and half by those that live longer than 0.40 ps. These medians follow whichever modes still carry the heat, so more scattering can raise them.", "By frequency, in steps of 100 cm⁻¹ from zero, the shares of the heat are 57, 12, 8, 12, 5, 0, 0 and 6%, with 1% above 800. By branch, counted from the lowest at each wavevector, the first 6 carry 17, 14, 12, 2, 3 and 1%, and the other 90 together 51%.", "These are the 8 modes with the largest shares of the heat on this mesh of 180 wavevectors, each with its number of equivalent wavevectors, its frequency, speed and lifetime, and their joint share: branch 3 at q = (0, 0, 1/3), ×2, 26 cm⁻¹, 4.1 km/s, 5.3 ps, 6.5%; branch 1 at q = (0, 1/3, 1/3), ×4, 26 cm⁻¹, 2.2 km/s, 4.2 ps, 3.8%; branch 1 at q = (1/5, 0, 0), ×2, 16 cm⁻¹, 2.5 km/s, 7.1 ps, 3.1%; branch 2 at q = (1/5, 1/3, 0), ×4, 29 cm⁻¹, 2.5 km/s, 2.7 ps, 3.0%; branch 2 at q = (1/5, 0, 0), ×2, 17 cm⁻¹, 2.6 km/s, 5.7 ps, 2.8%; branch 2 at q = (0, 1/3, 0), ×2, 23 cm⁻¹, 2.6 km/s, 3.4 ps, 2.7%; branch 1 at q = (1/5, 1/3, 1/3), ×8, 29 cm⁻¹, 2.0 km/s, 2.1 ps, 2.5%; branch 1 at q = (0, 1/3, 0), ×2, 23 cm⁻¹, 2.3 km/s, 3.4 ps, 2.2%. The modes nearest Γ also stand for the longer waves that the mesh misses, so their shares, and those of the lowest frequencies, depend on the mesh. The four-phonon rates are sampled at random, so the lifetime and share of a mode that is scattered mostly that way can be far off.", "It would be 28% higher without four-phonon scattering, the same with one isotope of each element, and 1% higher by relaxation times. Tunnelling between modes gives 77% of it, or 0.50 W/(m K), which is left out of the shares of the heat above. Our own correction for the longest sound waves, which phono3py's mesh samples poorly, gives 3% of the conductivity. In grains of 100 nm, whose walls scatter every phonon, it is 0.65 W/(m K), or 98% as much. Of the heat in those grains, tunnelling aside, half is carried below 76 cm⁻¹ and nine tenths below 409, and the lowest three branches carry 40%. With the bulk crystal's tunnelling, the conductivity within such a grain is 0.70 W/(m K) along a, 0.64 along b and 0.61 along c. Tunnelling isn't calculated again for the mean values without four-phonon scattering, with one isotope of each element and in grains, but is held at 0.50 W/(m K).", "By the fitted force constants, the lowest optical mode at Γ is 49 cm⁻¹, with 88% of its kinetic energy on Ba (85% on Ba1) and 11% on Ca; and the lowest mode of the waves that double the cell, at the zone-boundary point q = (0, 0, 1), is 20 cm⁻¹, with 54% of its kinetic energy on Ba (45% on Ba1), 21% on W and 17% on N (15% on N2). Under 40 cm⁻¹ the fit can be off by tens of cm⁻¹, and can hide a weak instability.", "At 600 K its phonons are strongly damped. Heat then also shifts their frequencies, which is left out, and can change the value by a third or more. The widths and the four-phonon share may be too high, and the conductivity too low, since the crystal has stiff bonds, with phonons up to 909 cm⁻¹, and where such bonds swing, as in a molecular ion, this method can overstate four-phonon scattering.", "A separate calculation of its harmonic spectrum, by frozen waves, found no imaginary mode at its own wavevectors.", "The remaining notes are on the crystal's structure and ground state.", "The crystal lies 12 meV per atom above another structure of this formula, one built by analogy with a form of Ba₂CaMoN₄, in space group Pbca."]}, "run_times": {"this_property": ["Drawing of randomly displaced supercells: 2 s on 4 vCPUs (Intel Xeon).", "r²SCAN single point, 50 runs: from 13 s (128 atoms, 1 k-point) to 62 s (160 atoms, 4 k-points) on 16 vCPUs (AMD EPYC), summing to 23 min.", "r²SCAN DFPT permittivity and Born charges with their ground state (32 atoms, 32 k-points, further k-points of its own for the field's response): 61 s on 16 vCPUs (AMD EPYC).", "phono3py and FourPhonon, phonon Boltzmann transport with three-phonon scattering and randomly sampled four-phonon processes, after a fit of force constants to given forces (32 atoms, 180 three-phonon q-points): 8.6 min on 16 vCPUs (Intel Xeon).", "Together these used 8.7 vCPU-hours."]}}